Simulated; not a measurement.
{"formula": "CsC2O2", "space_group": "C2/m", "property": "band gap", "method": {"name": "HSE06, without phonons or spin–orbit coupling, but for the values that name the coupling", "program": "dft", "known_error": "In our tests on crystals other than halides to which it gave 4 to 6 eV, HSE06 missed 14 measured band gaps by 0.4 eV on average, nearly always too narrow, and 28 edges of absorption by as much, either way."}, "notes": ["HSE06's band edges were sought on its k-mesh, at points where the ground state's bands lie at or near their edges, and where its own levels pointed to a narrower gap. So a place that symmetry doesn't fix is usually taken from those bands, and is only rough.", "Coordinates of k are in the reciprocal axes of the conventional cell."], "values": {"band_gap_eV": 4.22, "gap_type": "indirect", "valence_top_at": "near k = (0.04, 0.42, −0.48)", "conduction_bottom_at": "zone-boundary point k = (1, 0, 0)", "least_direct_gap_eV": 4.32, "least_direct_gap_at": "near k = (0.37, 0.48, 0.12)", "band_gap_with_spin_orbit_eV": 4.21}, "structure": {"cell": {"a": 11.116, "b": 7.018, "c": 4.836, "beta": 92.25}, "sites": [["Cs", "4i", 0.154, 0, 0.2977], ["C", "8j", 0.0476, 0.3948, 0.8975], ["O", "8j", 0.1045, 0.2672, 0.7779]], "relaxed_in": "r²SCAN", "starting_structure": "a calculated one from the Materials Project"}, "ground_state": {"method": "r²SCAN", "program": "dft", "energy_above_hull_meV_per_atom": 239, "band_gap_eV": 3.06, "magnetic_order": "none"}, "notes_on_the_results": {"notes": ["The gap with spin–orbit coupling is HSE06's, less the 0.01 eV that the coupling takes from the gap in r²SCAN on this structure."]}, "run_times": {"this_property": ["HSE06 single point with band energies (10 atoms, 36 k-points, bands at 7 k-points): 10 s on 16 vCPUs (AMD EPYC).", "r²SCAN+SOC single point with band energies (10 atoms, 48 k-points, with a search for the band edges over many further k-points): 7 s on 16 vCPUs (AMD EPYC).", "Together these used 4.5 vCPU-minutes.", "Of these, the runs added for a study of the band edges with spin–orbit coupling (methods run: r²SCAN+SOC) used 1.9 vCPU-minutes.", "A calculation may also rest on runs that weren't added for it."]}}